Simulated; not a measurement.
{"layers_of": "NH2", "formula": "H2N", "series": "Only the coverage changes.", "face": "tetragonal WSi₂(112)", "about": "Part of a network of reactions for the thermal atomic layer deposition of WSi2 on itself. The slab was cut from the crystal at rev-vdW-DF2's lattice (a = 3.226, c = 7.858 Å), and is 8.4 Å thick, with its lowest 57% of atoms held and Si outermost. In rev-vdW-DF2 it had the lowest surface energy of 19 endings of 9 low-index faces that aren't polar, each in its smallest cell, at chemical potentials midway between those of the film's equilibria with its two neighbouring solids. In rev-vdW-DF2's tests of this slab with Cl, CO and an adatom, a finer k-mesh than the energies' moved an energy of adsorption by up to 0.005 eV (0.3%), a wider cell (where the site was the same) by 0.04 eV (2.4%), and more held layers by 0.09 eV (5.5%), where the percentages are of those energies' mean size. Its outer atoms shift off their symmetric places, in patterns that lie within 0.02 eV a cell of one another. The film is taken to be this form of the crystal, though it may grow in another, or be amorphous.", "method": "Plane-wave PAW DFT in our DFT code. rev-vdW-DF2 made the structures and vibrations, from starts that learned potentials proposed, and r²SCAN+rVV10, optB88-vdW and RPBE are single points on those structures. optB88-vdW is close kin to rev-vdW-DF2, so their agreement shows little. RPBE has no dispersion, so it binds large fragments too weakly, to the slab and to each other. A star marks what is adsorbed. Energies are electronic, with no zero-point energy unless they say so. PET-MAD ran with D3 dispersion. The slab is W24Si60, with its lowest 48 atoms held, in a cell of 1.24 nm² by 25 Å, with a dipole correction. Its k-mesh is 2×2 shifted for structures and 3×3 for energies, which are extrapolated from a Gaussian smearing of 0.2 eV. Each energy had a search for lower electronic states. rev-vdW-DF2's also tested for a magnet, and the other methods have spin only where it found one. Each layer is the lowest that was found with every copy whole and touching the slab, and with no atom of the slab over about 1.8 Å from its site. It has to repeat with the cell, so an order that doesn't fit is missed. Copies may not come within bonding distance, of about 1.25 single bonds, except by metal, Si or B atoms, or as bare P. Nothing here tests a layer against breaking up, or against a compound of the film.", "known_errors": ["Against 9 binding energies of H, O and small molecules on Ru, Rh and Ir, derived from measurements, the mean absolute error was 0.33 eV (29% of the mean size) in rev-vdW-DF2, 0.49 (43%) in r²SCAN+rVV10, 0.33 (29%) in optB88-vdW and 0.29 (25%) in RPBE. In rev-vdW-DF2, all of them were too strong. RPBE's error is mostly that of NH₃ and two alkanes, which it binds too weakly or not at all. In rev-vdW-DF2, 7 differences between them of over 0.2 eV (0.61 on average) were 25% off, and 100% had the right sign. So rev-vdW-DF2 missed our pass mark (0.2 eV and 25%, with differences under 50% off and 85% right in sign). Trends between faces are barely tested. No measured case had a halogen, a precursor or a large ligand, or was on Mo or a compound.", "Against the 7 densest layers seen in vacuum on Ru and Rh, the mean absolute error was 0.10 of a layer (17% of the mean size) in rev-vdW-DF2, 0.14 (23%) in r²SCAN+rVV10, 0.10 (17%) in optB88-vdW and 0.08 (14%) in RPBE. Ours end where one more molecule binds by under 30 kT, partly at assumed temperatures, and Cl's and Br's were 56% and 31% too dense in rev-vdW-DF2, though slow sticking may limit the measured ones. Against 2 measured falls of binding with coverage on Ru, the mean absolute error was 0.18 eV (41% of the mean size) in rev-vdW-DF2, 0.15 (34%) in r²SCAN+rVV10, 0.18 (40%) in optB88-vdW and 0.07 (16%) in RPBE. So rev-vdW-DF2 met our pass mark (20% in the layers, and 0.2 eV and 50% in the falls). No measured case was of a large ligand, or on Mo or a compound.", "For 42 random fragments and faces, a search twice as long from another seed differed by 0.010 eV a copy on average over 216 counts (4% of their mean change with coverage), and 0.24 at worst, where no atom of the slab had moved by over 0.8 Å. Where one had, it was 0.037 eV a copy on average over 69 counts (11% of their mean change with coverage), and 0.23 at worst.", "In 54 random cases with no spin in the narrower cells, VASP's r²SCAN+rVV10 gave the changes in a copy's mean energy with coverage within 0.011 eV of this program's on average (2.4% of their mean size), and 0.05 eV at worst."], "search": "At each count the learned potential PET-MAD began 64 to 112 relaxations, of ordered and random arrangements and of changes to the lowest. Another learned potential also ranked the lowest, with short anneals. DFT relaxed up to 4 of each count, and a lower one may exist.", "reaction": "NH3(g) → NH2* + 0.5 H2(g)", "how_to_read": "A further copy's energy is the mean for those added since the row before. Structures have z from the clean slab's highest atom. Distances between copies leave out H. Only the last listed copy vibrates, with everything else still, and it needn't be a typical one.", "clean_face_in_rev-vdW-DF2": {"sides_Å": [[12.88, 0.0], [-3.26, 9.66]], "repeats_of_its_smallest_cell": 6, "work_function_eV": 4.63, "highest_atoms_Å": "Si 4.67 4.68 -1.62; Si 7.90 1.46 -1.62; Si 11.11 4.68 -1.62; Si 1.46 1.46 -1.62; Si 1.44 7.89 -1.62; Si 7.88 7.90 -1.62; W 7.12 3.92 -1.21; W 10.36 0.70 -1.21; W 0.68 3.92 -1.21; W 3.92 0.70 -1.21; W 3.89 7.14 -1.21; W 10.33 7.14 -1.21; Si 6.29 6.27 -0.50; Si 9.53 3.05 -0.50; Si -0.15 6.27 -0.50; Si 3.09 3.05 -0.50; Si 3.06 9.49 -0.50; Si 9.50 9.49 -0.50; Si 5.70 2.22 0.00; Si 5.67 8.66 0.00; Si 12.14 2.22 0.00; Si -0.76 8.66 0.00; Si 2.47 5.44 0.00; Si 8.91 5.44 0.00"}, "layers": [{"copies": 1, "per_nm²": 0.8, "each_further_copy_eV": {"rev-vdW-DF2": -1.07, "r²SCAN+rVV10": -1.18, "optB88-vdW": -1.11, "RPBE": -0.76, "range": "0.42 eV, 41% of their mean size (0.11 eV without RPBE)", "signs": "agree"}, "in_rev-vdW-DF2": {"copies_by_their_bonds": {"N to 1 Si": 1}, "bonds_to_the_slab_Å": {"N–Si": "1.72"}, "mean_bader_charge_e": -0.74, "work_function_eV": 4.28, "largest_move_of_a_slab_atom_Å": 0.14, "the_last_copy's_wavenumbers_cm-1": "116 143 211 325 658 741 1501 3450 3560", "structure_Å": "N -0.85 8.72 1.84; H -0.30 9.37 2.40; H -1.43 8.10 2.39"}}, {"copies": 6, "per_nm²": 4.8, "mean_of_all_copies_eV": {"rev-vdW-DF2": -0.93, "r²SCAN+rVV10": -1.02, "optB88-vdW": -0.99, "RPBE": -0.57}, "in_rev-vdW-DF2": {"copies_by_their_bonds": {"N to 1 Si": 5, "N to 1 Si and 1 W": 1}, "bonds_to_the_slab_Å": {"N–Si": "1.72 to 1.85", "N–W": "2.31"}, "to_the_nearest_other_copy_Å": "2.76 to 4.41", "mean_bader_charge_e": -0.75, "work_function_eV": 3.34, "largest_move_of_a_slab_atom_Å": 1.12, "the_last_copy_is_bonded": "N to 1 Si", "the_last_copy's_wavenumbers_cm-1": "119 142 269 365 628 769 1499 3422 3527", "structure_Å": "N -0.18 3.06 0.74; H 0.60 2.57 1.21; H -0.44 3.86 1.33; N 10.91 1.64 2.29; H 10.06 1.13 2.52; H 11.25 2.23 3.05; N 5.49 8.88 1.87; H 6.41 8.62 2.24; H 4.78 8.31 2.32; N 8.61 5.77 1.84; H 9.38 6.20 2.34; H 8.08 5.11 2.40; N 2.38 5.48 1.86; H 3.10 5.97 2.38; H 2.07 4.65 2.36; N 5.49 2.36 1.86; H 4.99 1.60 2.32; H 6.30 2.66 2.39"}}, {"copies": 8, "per_nm²": 6.4, "mean_of_all_copies_eV": {"rev-vdW-DF2": -0.88, "r²SCAN+rVV10": -0.97, "optB88-vdW": -0.95, "RPBE": -0.5}, "in_rev-vdW-DF2": {"copies_by_their_bonds": {"N to 1 Si": 6, "N to 1 Si and 1 W": 2}, "bonds_to_the_slab_Å": {"N–Si": "1.73 to 1.85", "N–W": "2.31"}, "to_the_nearest_other_copy_Å": "2.76 to 3.72", "mean_bader_charge_e": -0.75, "work_function_eV": 3.06, "largest_move_of_a_slab_atom_Å": 1.13, "the_last_copy_is_bonded": "N to 1 Si", "the_last_copy's_wavenumbers_cm-1": "126 174 327 541 610 814 1506 3365 3459", "structure_Å": "N 10.90 1.66 2.29; H 11.22 2.26 3.05; H 10.07 1.12 2.53; N 2.16 5.74 1.86; H 2.96 6.12 2.36; H 1.73 4.97 2.39; N 6.24 3.09 0.75; H 7.01 2.62 1.25; H 5.96 3.90 1.31; N 8.60 5.74 1.86; H 9.40 6.12 2.36; H 8.17 4.98 2.39; N 4.47 1.66 2.29; H 4.78 2.26 3.05; H 3.63 1.12 2.53; N -0.19 3.09 0.75; H 0.57 2.62 1.25; H -0.48 3.90 1.31; N -1.00 8.96 1.88; H -0.12 8.62 2.26; H -1.77 8.45 2.33; N 5.44 8.96 1.88; H 6.32 8.62 2.26; H 4.67 8.45 2.33"}}, {"copies": 9, "per_nm²": 7.2, "mean_of_all_copies_eV": {"rev-vdW-DF2": -0.84, "r²SCAN+rVV10": -0.93, "optB88-vdW": -0.9, "RPBE": -0.43}, "in_rev-vdW-DF2": {"copies_by_their_bonds": {"N to 1 Si": 6, "N to 1 Si and 1 W": 2, "N to 2 Si": 1}, "bonds_to_the_slab_Å": {"N–Si": "1.74 to 1.92", "N–W": "2.31 to 2.32"}, "to_the_nearest_other_copy_Å": "2.64 to 3.71", "mean_bader_charge_e": -0.76, "work_function_eV": 2.94, "largest_move_of_a_slab_atom_Å": 1.1, "the_last_copy_is_bonded": "N to 1 Si", "the_last_copy's_wavenumbers_cm-1": "128 163 342 492 593 794 1500 3381 3477", "structure_Å": "N 5.83 8.56 1.87; H 5.89 9.44 2.39; H 5.33 7.85 2.40; N 12.10 2.18 1.88; H 12.40 3.00 2.41; H 11.39 1.64 2.36; N 9.41 6.31 0.75; H 10.18 6.15 1.42; H 8.83 7.06 1.15; N -1.18 8.95 1.86; H -0.64 9.67 2.35; H -2.10 8.89 2.30; N 3.30 6.09 0.76; H 4.10 5.48 0.98; H 3.25 6.78 1.51; N 8.11 4.43 2.30; H 8.75 4.75 3.03; H 7.72 3.51 2.52; N 1.63 4.36 2.35; H 2.12 4.79 3.13; H 1.73 3.35 2.39; N 0.74 6.65 1.00; H 0.14 6.71 1.84; H 1.19 7.57 0.89; N 5.71 2.21 1.88; H 5.61 3.13 2.31; H 5.07 1.55 2.33"}}, {"copies": 12, "per_nm²": 9.6, "mean_of_all_copies_eV": {"rev-vdW-DF2": -0.73, "r²SCAN+rVV10": -0.81, "optB88-vdW": -0.79, "RPBE": -0.27}, "in_rev-vdW-DF2": {"copies_by_their_bonds": {"N to 1 Si": 7, "N to 1 Si and 1 W": 3, "N to 2 Si": 2}, "bonds_to_the_slab_Å": {"N–Si": "1.76 to 1.92", "N–W": "2.30 to 2.33"}, "to_the_nearest_other_copy_Å": "2.60 to 3.25", "mean_bader_charge_e": -0.77, "work_function_eV": 2.67, "largest_move_of_a_slab_atom_Å": 1.28, "the_last_copy_is_bonded": "N to 1 Si", "the_last_copy's_wavenumbers_cm-1": "148 174 324 486 598 786 1484 3387 3503", "structure_Å": "N 5.28 8.93 1.88; H 5.95 9.51 2.39; H 4.40 8.83 2.39; N 0.08 0.62 1.10; H 1.03 1.03 1.13; H -0.01 0.01 1.92; N 10.73 1.62 2.39; H 11.27 2.07 3.14; H 9.77 1.98 2.44; N 9.72 6.09 0.76; H 10.52 5.49 0.99; H 9.65 6.78 1.52; N 7.16 6.66 0.99; H 6.56 6.76 1.81; H 7.62 7.58 0.84; N -0.64 8.54 1.85; H -0.32 9.37 2.35; H -1.31 8.00 2.40; N -0.35 3.18 0.78; H 0.38 3.02 1.50; H -0.84 4.01 1.11; N 3.03 6.40 0.80; H 3.83 6.17 1.41; H 2.60 7.24 1.22; N 8.01 4.38 2.35; H 8.52 4.79 3.13; H 8.11 3.36 2.38; N 2.44 3.88 2.19; H 2.47 4.20 3.16; H 3.32 3.38 1.99; N 0.58 5.69 2.16; H 0.74 5.49 3.15; H 0.34 6.69 2.07; N 5.34 2.44 1.87; H 5.99 3.02 2.40; H 5.05 1.60 2.36"}}, {"copies": 14, "per_nm²": 11.3, "mean_of_all_copies_eV": {"rev-vdW-DF2": -0.64, "r²SCAN+rVV10": -0.73, "optB88-vdW": -0.71, "RPBE": -0.16}, "in_rev-vdW-DF2": {"copies_by_their_bonds": {"N to 1 Si": 8, "N to 1 Si and 1 W": 4, "N to 2 Si": 2}, "bonds_to_the_slab_Å": {"N–Si": "1.77 to 1.90", "N–W": "2.32 to 2.35"}, "to_the_nearest_other_copy_Å": "2.56 to 2.98", "mean_bader_charge_e": -0.77, "work_function_eV": 2.6, "largest_move_of_a_slab_atom_Å": 1.28, "the_last_copy_is_bonded": "N to 1 Si", "the_last_copy's_wavenumbers_cm-1": "184 200 391 537 602 802 1515 3398 3503", "structure_Å": "N 5.61 8.59 1.85; H 6.35 9.05 2.39; H 5.20 7.81 2.37; N 0.22 0.74 0.97; H 1.10 1.27 0.85; H 0.35 0.14 1.80; N 10.83 1.44 2.38; H 11.28 1.91 3.17; H 9.82 1.42 2.51; N 9.60 6.27 0.80; H 10.43 5.86 1.23; H 9.34 7.07 1.39; N 7.08 5.86 2.13; H 7.27 5.75 3.12; H 6.83 6.83 1.94; N -0.84 8.59 1.85; H -0.10 9.05 2.39; H -1.25 7.81 2.36; N 6.66 0.74 0.98; H 7.54 1.26 0.85; H 6.78 0.14 1.80; N -0.45 3.23 0.79; H 0.23 3.18 1.58; H -1.05 4.04 1.00; N 3.16 6.27 0.80; H 4.00 5.85 1.22; H 2.91 7.07 1.39; N 8.68 3.86 2.24; H 8.75 4.21 3.20; H 9.49 3.28 2.05; N 2.24 3.86 2.24; H 2.31 4.21 3.20; H 3.05 3.27 2.05; N 0.64 5.86 2.12; H 0.83 5.76 3.12; H 0.40 6.83 1.93; N 5.99 3.23 0.80; H 6.67 3.18 1.58; H 5.39 4.04 1.00; N 4.39 1.44 2.38; H 4.83 1.91 3.17; H 3.38 1.42 2.51"}}, {"copies": 16, "per_nm²": 12.9, "mean_of_all_copies_eV": {"rev-vdW-DF2": -0.55, "r²SCAN+rVV10": -0.62, "optB88-vdW": -0.61, "RPBE": -0.02}, "in_rev-vdW-DF2": {"copies_by_their_bonds": {"N to 1 Si": 9, "N to 1 Si and 1 W": 4, "N to 2 Si": 3}, "bonds_to_the_slab_Å": {"N–Si": "1.76 to 1.94", "N–W": "2.29 to 2.36"}, "to_the_nearest_other_copy_Å": "2.53 to 3.01", "mean_bader_charge_e": -0.77, "work_function_eV": 2.5, "largest_move_of_a_slab_atom_Å": 1.31, "the_last_copy_is_bonded": "N to 1 Si", "the_last_copy's_wavenumbers_cm-1": "254 381 466 519 810 910 1549 3276 3335", "structure_Å": "N 5.40 8.77 1.89; H 6.25 8.63 2.43; H 4.60 8.29 2.31; N 0.22 0.91 0.91; H 0.93 1.43 0.36; H 0.67 0.67 1.80; N 10.67 1.77 2.30; H 11.15 2.01 3.17; H 9.84 1.19 2.44; N 9.78 6.09 0.76; H 10.61 5.56 1.04; H 9.58 6.76 1.52; N 7.10 6.28 1.18; H 6.43 5.98 1.90; H 7.55 7.19 1.51; N -0.97 8.63 1.90; H -0.20 9.01 2.44; H -1.37 7.83 2.40; N 6.64 0.91 0.95; H 7.35 1.41 0.39; H 7.07 0.71 1.86; N -0.47 3.35 0.80; H 0.22 3.23 1.56; H -1.03 4.16 1.06; N 3.21 6.10 0.79; H 3.98 5.44 0.96; H 3.23 6.79 1.55; N 8.35 4.08 2.26; H 8.35 4.67 3.10; H 9.08 3.36 2.36; N 2.30 8.46 1.84; H 1.97 9.23 2.42; H 1.62 7.70 1.93; N 2.13 3.83 2.25; H 2.15 4.17 3.21; H 2.97 3.27 2.08; N 0.58 5.83 2.12; H 0.77 5.80 3.13; H 0.08 6.68 1.88; N 5.94 3.35 0.76; H 6.60 3.36 1.56; H 5.28 4.13 0.87; N 4.38 1.61 2.37; H 4.75 2.18 3.13; H 3.38 1.45 2.49; N 8.57 8.52 1.79; H 9.43 8.44 2.36; H 8.08 9.31 2.22"}}, {"copies": 17, "per_nm²": 13.7, "mean_of_all_copies_eV": {"rev-vdW-DF2": -0.5, "r²SCAN+rVV10": -0.57, "optB88-vdW": -0.56, "RPBE": 0.04}, "in_rev-vdW-DF2": {"copies_by_their_bonds": {"N to 1 Si": 9, "N to 1 Si and 1 W": 5, "N to 2 Si": 3}, "bonds_to_the_slab_Å": {"N–Si": "1.77 to 1.96", "N–W": "2.26 to 2.35"}, "to_the_nearest_other_copy_Å": "2.53 to 2.85", "mean_bader_charge_e": -0.77, "work_function_eV": 2.3, "largest_move_of_a_slab_atom_Å": 1.31, "the_last_copy_is_bonded": "N to 1 Si", "the_last_copy's_wavenumbers_cm-1": "286 374 484 601 912 916 1563 3218 3321", "structure_Å": "N 5.40 8.67 1.88; H 6.30 8.62 2.38; H 4.81 7.93 2.25; N 0.16 0.87 0.92; H 0.84 1.40 0.34; H 0.54 0.74 1.87; N 10.65 1.79 2.32; H 11.16 2.01 3.18; H 9.84 1.19 2.49; N 9.67 6.03 0.74; H 10.50 5.47 0.97; H 9.51 6.67 1.52; N 7.03 6.20 1.25; H 6.35 5.89 1.94; H 7.47 7.10 1.59; N -1.46 7.80 2.30; H -0.74 8.18 2.91; H -1.73 6.89 2.67; N 6.77 0.90 0.91; H 7.52 1.36 0.36; H 7.19 0.68 1.82; N -0.47 3.33 0.82; H 0.21 3.22 1.59; H -1.04 4.16 1.04; N 2.99 -0.09 0.73; H 2.47 0.65 1.22; H 3.80 -0.35 1.35; N 3.29 6.05 0.79; H 4.12 5.49 1.01; H 3.21 6.75 1.53; N 8.34 4.02 2.28; H 8.32 4.60 3.12; H 9.09 3.32 2.37; N 2.12 8.57 1.74; H 2.71 8.83 2.53; H 1.70 7.65 1.94; N 2.22 3.65 2.25; H 2.27 3.99 3.21; H 2.95 2.94 2.13; N 0.95 5.84 2.25; H 0.73 5.34 3.11; H 0.12 6.36 1.96; N 6.00 3.40 0.74; H 6.62 3.42 1.57; H 5.28 4.12 0.83; N 4.51 1.80 2.35; H 5.05 2.37 3.00; H 4.41 0.87 2.76; N 8.48 8.48 1.82; H 9.36 8.35 2.35; H 8.04 9.29 2.28"}}, {"copies": 20, "per_nm²": 16.1, "mean_of_all_copies_eV": {"rev-vdW-DF2": -0.26, "r²SCAN+rVV10": -0.32, "optB88-vdW": -0.32, "RPBE": 0.31}, "in_rev-vdW-DF2": {"copies_by_their_bonds": {"N to 1 Si": 11, "N to 1 Si and 1 W": 6, "N to 2 Si": 3}, "bonds_to_the_slab_Å": {"N–Si": "1.77 to 1.94", "N–W": "2.27 to 2.37"}, "to_the_nearest_other_copy_Å": "2.48 to 2.90", "mean_bader_charge_e": -0.76, "work_function_eV": 2.32, "largest_move_of_a_slab_atom_Å": 1.55, "the_last_copy_is_bonded": "N to 1 Si and 1 W", "the_last_copy's_wavenumbers_cm-1": "337 403 605 616 984 1108 1540 3157 3303", "structure_Å": "N 2.20 8.29 1.73; H 2.07 9.05 2.42; H 1.53 7.53 1.89; N 1.41 5.61 2.36; H 2.11 6.03 2.97; H 0.93 4.92 2.94; N 6.48 5.85 2.10; H 6.60 5.76 3.11; H 6.05 6.78 1.93; N 5.41 8.53 1.81; H 6.08 8.99 2.41; H 4.52 8.34 2.28; N 6.01 3.22 0.86; H 6.75 2.95 1.54; H 5.49 4.00 1.26; N 2.63 3.45 2.10; H 3.34 2.76 1.90; H 2.73 3.73 3.08; N 6.60 0.67 0.75; H 7.28 1.07 0.08; H 7.07 0.63 1.66; N 0.00 3.50 0.92; H 0.75 3.17 1.56; H -0.43 4.34 1.34; N -1.08 6.70 2.15; H -1.30 6.87 3.13; H -0.12 6.32 2.10; N 7.98 9.15 0.64; H 7.59 8.20 0.69; H 7.91 9.66 1.54; N 4.71 1.40 2.44; H 5.11 2.09 3.09; H 3.79 1.13 2.79; N -0.37 9.39 0.81; H 0.48 9.10 1.31; H -0.75 10.19 1.34; N 8.70 4.64 2.69; H 8.05 4.14 3.31; H 8.94 5.49 3.21; N 9.25 6.37 0.80; H 8.96 7.25 1.24; H 10.03 6.05 1.40; N 8.49 2.06 1.87; H 8.92 2.69 2.55; H 8.82 1.12 2.08; N 10.36 3.58 0.79; H 10.62 4.37 0.16; H 10.10 3.99 1.71; N -2.47 8.86 2.44; H -1.87 8.83 3.27; H -3.37 8.46 2.73; N 0.30 1.03 0.63; H 1.12 1.57 0.31; H 0.52 0.53 1.55; N 11.35 1.62 2.42; H 12.21 1.42 2.94; H 10.75 2.20 3.01; N 3.55 6.03 0.78; H 4.46 5.66 1.09; H 3.33 6.80 1.44"}}, {"copies": 21, "per_nm²": 16.9, "mean_of_all_copies_eV": {"rev-vdW-DF2": -0.16, "r²SCAN+rVV10": -0.23, "optB88-vdW": -0.22, "RPBE": 0.43}, "in_rev-vdW-DF2": {"copies_by_their_bonds": {"N to 1 Si": 12, "N to 1 Si and 1 W": 6, "N to 2 Si": 3}, "bonds_to_the_slab_Å": {"N–Si": "1.77 to 1.96", "N–W": "2.18 to 2.35"}, "to_the_nearest_other_copy_Å": "2.43 to 2.74", "mean_bader_charge_e": -0.76, "work_function_eV": 2.26, "largest_move_of_a_slab_atom_Å": 1.55, "the_last_copy_is_bonded": "N to 1 Si", "the_last_copy's_wavenumbers_cm-1": "223 325 456 583 694 891 1535 3320 3443", "structure_Å": "N 1.44 5.32 2.25; H 1.90 5.96 2.89; H 0.83 4.67 2.75; N -2.54 8.82 2.46; H -1.90 8.94 3.25; H -3.34 8.30 2.82; N 9.23 6.36 0.82; H 8.91 7.23 1.24; H 10.00 6.04 1.45; N -0.36 9.33 0.88; H 0.50 8.96 1.31; H -0.62 10.12 1.50; N 2.20 8.27 1.77; H 2.03 9.09 2.38; H 1.47 7.58 1.94; N -0.11 3.47 0.84; H 0.64 3.16 1.48; H -0.58 4.28 1.26; N 10.30 3.55 0.79; H 10.56 4.33 0.15; H 10.03 3.97 1.71; N 8.69 4.61 2.69; H 8.07 4.03 3.27; H 8.85 5.46 3.25; N 3.30 6.19 0.59; H 3.90 5.36 0.79; H 3.34 6.83 1.39; N 0.16 0.93 0.59; H 0.98 1.43 0.23; H 0.38 0.41 1.49; N 7.87 9.08 0.66; H 7.50 8.12 0.71; H 7.78 9.59 1.56; N 4.92 1.32 2.49; H 5.63 1.65 3.14; H 3.97 1.42 2.87; N 2.07 2.11 2.07; H 1.25 1.58 2.35; H 2.32 2.73 2.84; N 3.77 3.83 1.49; H 4.23 3.22 2.17; H 3.06 4.33 2.05; N 6.59 5.94 2.16; H 6.47 5.53 3.08; H 5.68 6.23 1.79; N 6.68 0.57 0.76; H 7.40 0.91 0.09; H 7.16 0.44 1.65; N 11.33 1.62 2.42; H 12.12 1.24 2.93; H 10.73 2.15 3.05; N 5.35 8.61 1.83; H 6.12 8.16 2.34; H 4.48 8.23 2.21; N 6.14 3.14 0.77; H 6.86 2.91 1.49; H 5.52 3.89 1.11; N 8.49 2.02 1.87; H 8.98 2.60 2.54; H 8.76 1.04 2.07; N -1.09 6.72 2.22; H -1.24 6.91 3.21; H -0.20 6.21 2.11"}}], "denser_layers": "With 22 copies PET-MAD's relaxations left no such layer: two copies came within bonding distance (55 starts); one of the slab's atoms left its site (7 starts); a copy broke up (2 starts). DFT didn't try that count. So the last row is where the search ended, and a real layer may saturate before or after it.", "doubts": ["Some of these results are doubtful; see the notes after them."], "notes_on_the_results": {"doubts": ["With 6, 8, 9, 12, 14, 16, 17, 20, 21 in the cell, atoms of the slab move by up to 1.6 Å, which the listed structures don't show. So those energies include a lifting of atoms or a rebuilding of the face, which wasn't searched for itself. They can lie several eV a cell above the lowest, so no further copy's energy is listed between such a row and the next."]}, "run_times": ["a search for a fragment's layers with the learned potential PET-MAD (156 atoms): 9,560 s on 16 vCPUs (AMD EPYC).", "anneals by molecular dynamics, and relaxations with a learned potential, and not DFT, 10 runs (87 to 147 atoms): 97 to 137 s each on one shared H100.", "relaxations with a learned potential, and not DFT, 10 runs (87 to 147 atoms): 1 to 4 s each on one shared H100.", "rev-vdW-DF2 relaxation of a slab in our DFT code, 39 runs (84 to 147 atoms): 26 to 269 s each on 16 vCPUs (AMD EPYC).", "rev-vdW-DF2 single point on a slab in our DFT code, with a search for lower electronic states, 12 runs (84 to 147 atoms): 16 to 367 s each on 16 vCPUs (AMD EPYC).", "r²SCAN+rVV10 single point on a slab in our DFT code, with a search for lower electronic states, 11 runs (84 to 147 atoms): 82 to 210 s each on 16 vCPUs (AMD EPYC, Intel Xeon).", "optB88-vdW single point on a slab in our DFT code, with a search for lower electronic states, 11 runs (84 to 147 atoms): 28 to 62 s each on 16 vCPUs (AMD EPYC).", "RPBE single point on a slab in our DFT code, with a search for lower electronic states, 11 runs (84 to 147 atoms): 19 to 112 s each on 16 vCPUs (AMD EPYC, Intel Xeon).", "rev-vdW-DF2 force constants of an adsorbate by finite differences in our DFT code, 10 runs (87 to 147 atoms): 201 to 536 s each on 16 vCPUs (AMD EPYC, Intel Xeon)."]}